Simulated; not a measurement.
{"formula": "Sc4W2Zn3C3", "space_group": "C2/c", "property": "electric field gradients and quadrupole couplings", "method": {"name": "r²SCAN", "program": "dft", "known_error": "In our tests on 74 crystals, 83 quadrupole couplings of various elements lay typically 10% from the measured ones, and within 25% four times in five, though small ones can be far off."}, "notes": ["The gradients are for atoms at rest. Vzz is the tensor's principal value of largest size. A coupling is the size of eQVzz/h, for the isotope's tabulated quadrupole moment Q (Stone, IAEA, INDC(NDS)-0833, 2021). A site's number counts its element's sites in the structure's order.", "Spin–orbit coupling is left out, which can move the gradients at and beside W. In our tests it moved some heavy elements' by next to nothing, and Bi's in Bi₂Se₃ by over half.", "We haven't compared a gradient at W with measurement, so the known error doesn't cover it."], "caution": "Some of these results are doubtful; see the notes after them.", "values": {"sites": {"Sc1": {"Vzz_1e21_V_per_m2": 1.23, "asymmetry": 0.65, "Vzz_axis": "at 36° to its shortest bond (to C)", "isotope": "45Sc", "quadrupole_coupling_size_MHz": 6.52, "highest_NQR_line_MHz": 1.34}, "Sc2": {"Vzz_1e21_V_per_m2": 1.16, "asymmetry": 0.78, "Vzz_axis": "at 36° to its shortest bond (to C)", "isotope": "45Sc", "quadrupole_coupling_size_MHz": 6.19, "highest_NQR_line_MHz": 1.24}, "W": {"Vzz_1e21_V_per_m2": 12.4, "asymmetry": 0.09}, "Zn1": {"Vzz_1e21_V_per_m2": -10.6, "asymmetry": 0.82, "isotope": "67Zn", "quadrupole_coupling_size_MHz": 31.1, "highest_NQR_line_MHz": 8.48}, "Zn2": {"Vzz_1e21_V_per_m2": -9.5, "asymmetry": 0.83, "isotope": "67Zn", "quadrupole_coupling_size_MHz": 28.0, "highest_NQR_line_MHz": 7.62}, "C1": {"Vzz_1e21_V_per_m2": -1.76, "asymmetry": 0.22}, "C2": {"Vzz_1e21_V_per_m2": 1.08, "asymmetry": 0.41}}}, "structure": {"cell": {"a": 9.651, "b": 5.6, "c": 13.977, "beta": 104.42}, "sites": [["Sc", "8f", 0.1176, 0.0694, 0.0979], ["Sc", "8f", 0.2081, 0.0924, 0.402], ["W", "8f", 0.064, 0.4107, 0.9284], ["Zn", "4e", 0, 0.8419, 0.25], ["Zn", "8f", 0.1293, 0.4547, 0.2481], ["C", "4c", 0.25, 0.25, 0], ["C", "8f", 0.0788, 0.263, 0.4999]], "relaxed_in": "r²SCAN", "starting_structure": "a calculated one from the Open Quantum Materials Database"}, "ground_state": {"method": "r²SCAN", "program": "dft", "energy_above_hull_meV_per_atom": 44, "magnetic_order": "none"}, "notes_on_the_results": {"notes": ["At W, Zn1, Zn2, C1 and C2, a coarser mesh of k-points may change the gradient by up to a quarter, or by 0.04 × 10²¹ V/m² where it is small.", "Where the asymmetry is near 1, Vzz's sign and axis say little."]}, "run_times": {"this_property": ["r²SCAN single point with electric field gradients, 2 runs (24 atoms): 42 s (576 k-points) and 59 s (240 k-points) on 16 vCPUs."]}}